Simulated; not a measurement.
{"formula": "CaAgScS3", "space_group": "P2_1/m", "property": "point defect", "of": {"defect": "N on S's site", "site": ["S", "2e", 0.567, 0.25, 0.3654]}, "method": {"name": "DD-RSH-CAM supercell at one k-point, with the atoms held where r²SCAN left them after a search in PBEsol, and corrected for its size", "program": "VASP 6.6.1, with our DFT code for the band gap and the permittivities, and pydefect 0.10.1 for the correction", "known_error": "Four deep acceptors' levels were 0.4 to 1.2 eV deeper than measured."}, "notes": ["Charges from +1 to −1 were calculated, in a supercell of 48 atoms whose images lie 10.0 Å apart. There, at one mean-value k-point, away from Γ, VASP relaxed twelve defect structures with PBEsol, and then, with r²SCAN, the best at each charge that the defect held. A relaxation stops, often at its first step in the second functional, once it is predicted to gain under 4 meV more in the first or 8 meV in the second, and that gain is counted. One that runs out of steps may have up to 50 meV left. The size correction (after Kumagai and Oba) uses a static permittivity of 16 to 30 by axis. Of three sites it is on the one that is lowest at a charge of −1, by 0.87 and 1.54 eV in PBEsol. Its other charges were started only there, and on another site its levels may differ.", "Only the nearest neighbours are listed, so longer bonds may be left out.", "A shallow level's depth isn't the hybrid's own, since the model takes its mass and permittivity from the study in r²SCAN.", "The remaining notes are on the crystal's structure and ground state.", "r²SCAN puts Cu's and Ag's filled d levels too high, so such a compound's gap is typically 0.6 to 1.1 eV too narrow, and can close."], "caution": "Some of these results are doubtful; see the notes after them.", "values": {"host_band_gap_eV": 1.99, "stable_charges": [0, -1], "transition_levels": [{"charges": "0/-1", "above_valence_band_eV": 0.02, "below_conduction_band_eV": 1.97, "kind": "shallow acceptor"}]}, "structure": {"cell": {"a": 7.275, "b": 3.821, "c": 9.247, "beta": 106.5}, "sites": [["Ag", "2e", 0.112, 0.25, 0.0909], ["Ca", "2e", 0.26, 0.25, 0.7899], ["Sc", "2e", 0.6886, 0.25, 0.6536], ["S", "2e", 0.0659, 0.25, 0.3445], ["S", "2e", 0.567, 0.25, 0.3654], ["S", "2e", 0.6905, 0.25, 0.9583]], "relaxed_in": "r²SCAN", "starting_structure": "a calculated one from the Open Quantum Materials Database"}, "ground_state": {"method": "r²SCAN", "program": "our DFT code", "energy_above_hull_meV_per_atom": 80, "magnetic_order": "none"}, "notes_on_the_results": {"notes": ["VASP then ran DD-RSH-CAM on two of the defect's structures and on the perfect cell, with the atoms held. Those are the states that were stable in r²SCAN or might become so, and the hybrid hasn't tested any other charge. The valence-band top is the perfect cell's highest level, moved by r²SCAN's step from its k-point to the true top, and the gap of 2.0 eV is DD-RSH-CAM's by our DFT code. DD-RSH-CAM's share of exact exchange falls from 100% at short range to 15% at long range, which is the inverse of the crystal's electronic permittivity, and is half way between at 0.4 Å.", "As the Fermi level rises through the gap, the defect's charge goes from 0 to −1. (0/−1) is shallow: no deeper state of its hole was found, and a hydrogen-like model with a calculated band mass of 0.56 free-electron masses binds it by roughly 0.017 eV. No positive state was found to be stable in the gap.", "Counting from the valence-band top, the study from r²SCAN's energies, in HSE06's gap of 1.6 eV, has (0/−1) shallow, about 0.017 eV from the valence-band top by a hydrogen-like model.", "At a charge of −1, it has 3 Sc at 2.00 to 2.10 Å, where S had 3 Sc at 2.56 to 2.64 Å and 2 Ca at 2.89 Å (of which 2 Ca are now 3.10 Å away), and lies 0.3 Å off the site.", "In DD-RSH-CAM some of the charge is in a band at a charge of 0, so that state is left out.", "At a charge of +1 at least one starting structure didn't settle, or rearranged the whole cell, and is left out.", "These further numbers aren't settled. A state at a charge of 0 isn't counted, since some of the charge is in a band. If it is counted, then by DD-RSH-CAM's own states, at 0 and −1, (0/−1) lies 0.02 eV above the valence-band top. The energy of so spread a hole depends on the cell. At its one k-point, the perfect crystal's highest filled level lies 0.44 eV below the valence-band top, and the hole gains up to 0.27 eV by exchange with itself."]}, "run_times": {"this_property": ["Our DFT code, r²SCAN DFPT permittivity and Born charges with their ground state (12 atoms, 96 k-points, further k-points of its own for the field's response): 67 s on 16 vCPUs (AMD EPYC).", "Our DFT code, RPA@r²SCAN dielectric matrix at one q-point with its ground state (12 atoms, 2 k-points, 1,028 empty bands, 150 eV screening cutoff): 19 s on 16 vCPUs (AMD EPYC).", "Our DFT code, DD-RSH-CAM single point (12 atoms, 70 k-points): 1.8 min on 16 vCPUs (AMD EPYC).", "Our DFT code, DD-RSH-CAM's screened stand-in single point with band energies (12 atoms, 70 k-points, bands at 2 k-points): 2.3 min on 16 vCPUs (AMD EPYC).", "Our DFT code, r²SCAN single point (12 atoms, 36 k-points): 8 s on 4 vCPUs (AMD EPYC).", "Our DFT code, HSE06 single point with band energies (12 atoms, 70 k-points, bands at 2 k-points): 2.1 min on 16 vCPUs (AMD EPYC).", "Our DFT code, r²SCAN single point with band energies (12 atoms, 80 k-points, bands at 4 k-points): 8 s on 4 vCPUs (AMD EPYC).", "Our DFT code, r²SCAN DFPT Γ-point phonons, permittivity and Born charges with their ground state (12 atoms, 96 k-points, further k-points of its own for the field's response): 1.7 min on 16 vCPUs (AMD EPYC).", "pydefect, finite-size charge corrections, 19 runs: 2 to 4 s each on 4 vCPUs (AMD EPYC), summing to 51 s.", "Its runs, timed or not, include those on the perfect crystal, and the semilocal search for the defect's structures."]}}